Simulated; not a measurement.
{"formula": "Na4SrSi3O9", "space_group": "R32", "property": "effective masses", "method": {"name": "r²SCAN without spin–orbit coupling or phonons, as the bare bands' conductivity masses, averaged over each edge's carriers at 300 K", "program": "The DFT code and BoltzTraP2 26.3.1", "known_error": "We have no test on bands as narrow as its holes', whose masses depend strongly on the functional, and whose real carriers often hop as small polarons, while in our tests the electrons' masses of 12 semiconductors were 8% off HSE06's."}, "notes": ["A carrier's mass is the harmonic mean over directions.", "The distance to the next band is the least at one k-point, among the states within 0.1 eV of the edge.", "Coordinates of k are in the reciprocal axes of the conventional cell.", "The remaining notes are on the crystal's structure and ground state.", "The gap in r²SCAN is typically 20 to 30% too narrow, by our tests."], "structure": {"cell": {"a": 10.779, "c": 6.557}, "sites": [["Na", "3a", 0, 0, 0], ["Na", "9e", 0.4802, 0, 0.5], ["Sr", "3b", 0, 0, 0.5], ["Si", "9d", 0.5339, 0, 0], ["O", "9e", 0.7404, 0, 0.5], ["O", "18f", 0.0634, 0.2022, 0.2309]], "relaxed_in": "r²SCAN", "starting_structure": "a calculated one from the Materials Project"}, "values": {"electron_mass_mₑ": 0.48, "electron_masses_by_direction_mₑ": {"in the ab plane": 0.48, "along c": 0.47}, "electron_density_of_states_mass_mₑ": 0.47, "effective_density_of_conduction_states_at_300_K_per_cm3": 8.1e+18, "conduction_bottom_at": "Γ", "distance_to_the_next_conduction_band_eV": 2.96, "hole_mass_mₑ": 11, "hole_masses_by_direction_mₑ": {"in the ab plane": 15, "along c": 7.6}, "hole_density_of_states_mass_mₑ": 15, "effective_density_of_valence_states_at_300_K_per_cm3": 1.4e+21, "valence_top_at": "near k = (0, 0, 0.67)", "distance_to_the_next_valence_band_eV": 0.01}, "ground_state": {"method": "r²SCAN", "program": "dft", "energy_above_hull_meV_per_atom": 36, "magnetic_order": "none"}, "run_times": {"this_property": ["r²SCAN single point with band energies, 2 runs (17 atoms, 54 k-points): 9 s (bands at 1 k-point) and 16 s (bands at 44 k-points) on 4 vCPUs (AMD EPYC).", "r²SCAN single point with band energies, 4 runs (17 atoms, 54 k-points): from 10 s (bands at 71 k-points) to 50 s (bands at 320 k-points) on 16 vCPUs (AMD EPYC), summing to 1.8 min.", "BoltzTraP2, band interpolation and Boltzmann transport (17 atoms, 7 bands, 344 irreducible k-points): 7 s on 4 vCPUs (Intel Xeon).", "Together these used 30 vCPU-minutes."]}}